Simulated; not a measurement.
{"material": "amorphous Sr₀.₈Si₀.₂O₁.₂ on 4H-SiC", "family": "amorphous insulators on GaN and silicon carbide", "design": {"channel": "4H-SiC", "host": "Sr", "guest": "Si", "share": 0.2, "nitrogen": 0}, "what": "one periodic stack of amorphous Sr₀.₈Si₀.₂O₁.₂ and 4H-SiC(0001), with two interfaces", "formula": "Sr36C120H24O66Si129", "method": "Quenched from the melt with the learned potential PET-MAD, and partly relaxed in r²SCAN with the channel's inner planes held. The barriers use this stack's line-up, HSE06 edges for the channel, and dielectric-dependent PBE0 edges for the vibrating glass. The channel is two mirrored halves, whose backs are capped with hydrogen and face each other across a gap.", "check_against_measurements": {"summary": "Barriers for holes were compared with 18 photoemission values from three groups, mostly of simple oxides on GaN. A change of insulator within one group's values was 0.63 eV off, against 1.03 eV for predicting no change, but among the metal oxides alone it was hardly better than predicting no change. Barriers for electrons failed the same check (1.6 eV off, no better than no change), and oxynitrides, the interface's own dipole and the other properties are unchecked.", "properties": {"barrier for holes": {"bar": "missed, with an error in a change of 0.63 eV, where 0.5 was allowed and predicting no change gives 1.03", "least_change_taken_as_resolved": "0.65 eV"}}, "failed": {"barrier for electrons": "an error in a change of 1.63 eV, against a bar of 0.50 and 1.60 for predicting no change"}}, "known_limit": "Against 12 measured cases on GaN and SiC, ten of this method's conduction edges were within about 0.8 eV, as often high as low. MgO's was about 3 eV too low, and that of an oxide of Al and Ti 1.5 eV too high. So a change in the barrier for electrons between insulators was no better than predicting none.", "caveats": ["By our own rule, a cell is partly crystallised if its cations' strongest Bragg peak is over half a perfect crystal's. Glassy ones have 0.15 to 0.4 of it, and some lie between.", "The hybrid's gaps of these glasses can miss those of real films by about 2 eV either way. Silica's is 9.9 eV against a measured 8.9 (Afanas'ev and Stesmans, 2000), and MgO's barriers on GaN are 2.3 eV for holes and 0.1 for electrons, against a measured 1.2 and 2.8 (Supardan and colleagues, 2019)."], "quench_ps": 13.8, "partly_crystallised": false, "strongest_bragg_peak_of_the_cations": 0.192, "barriers_ev": {"electrons": 0.176, "holes": 1.775}, "r2scan_gap_at_one_k_point_ev": 1.434, "largest_force_left_ev_angstrom": 0.371, "structure_from_learned_potential": {"lattice_angstrom": [[9.228, 5.328, 0.0], [-9.228, 5.328, 0.0], [0.0, 0.0, 48.92]], "sites_fractional": [["Si", 0.9967, 0.499, 0.5615], ["Si", 0.1618, 0.8288, 0.5625], ["Si", 0.0004, 0.9976, 0.5607], ["Si", 0.166, 0.3372, 0.5616], ["Si", 0.3357, 0.6728, 0.5622], ["Si", 0.333, 0.1731, 0.5632], ["Si", 0.4978, 0.5064, 0.562], ["Si", 0.6748, 0.8413, 0.5599], ["Si", 0.5022, 0.0007, 0.5493], ["Si", 0.6604, 0.3295, 0.5618], ["Si", 0.824, 0.6582, 0.5615], ["Si", 0.8357, 0.1625, 0.56], ["C", 0.1666, 0.6671, 0.5484], ["C", 0.3326, 0.0016, 0.549], ["C", 0.1675, 0.1683, 0.5484], ["C", 0.3318, 0.5044, 0.5481], ["C", 0.5024, 0.8332, 0.5466], ["C", 0.4979, 0.3361, 0.5486], ["C", 0.6649, 0.6695, 0.5476], ["C", 0.8379, 0.0019, 0.5461], ["C", 0.67, 0.1684, 0.5468], ["C", 0.8286, 0.4948, 0.5479], ["C", 0.9974, 0.8286, 0.5482], ["C", 0.998, 0.3328, 0.5478], ["Si", 0.1659, 0.666, 0.5096], ["Si", 0.3316, 0.0004, 0.5085], ["Si", 0.1673, 0.1677, 0.5096], ["Si", 0.3327, 0.5006, 0.5095], ["Si", 0.5001, 0.8315, 0.5078], ["Si", 0.4993, 0.3346, 0.5097], ["Si", 0.6666, 0.667, 0.5092], ["Si", 0.8349, 0.0003, 0.5083], ["Si", 0.6688, 0.1686, 0.5078], ["Si", 0.8323, 0.4993, 0.5094], ["Si", 0.999, 0.8316, 0.5095], ["Si", 0.0001, 0.3333, 0.5092], ["C", 0.1667, 0.5, 0.496], ["C", 0.3333, 0.8333, 0.496], ["C", 0.1667, 1.0, 0.496], ["C", 0.3333, 0.3333, 0.496], ["C", 0.5, 0.6667, 0.496], ["C", 0.5, 0.1667, 0.496], ["C", 0.6667, 0.5, 0.496], ["C", 0.8333, 0.8333, 0.496], ["C", 0.6667, 1.0, 0.496], ["C", 0.8333, 0.3333, 0.496], ["C", 0.0, 0.6667, 0.496], ["C", 0.0, 0.1667, 0.496], ["Si", 0.1667, 0.5, 0.4572], ["Si", 0.3333, 0.8333, 0.4572], ["Si", 0.1667, 1.0, 0.4572], ["Si", 0.3333, 0.3333, 0.4572], ["Si", 0.5, 0.6667, 0.4572], ["Si", 0.5, 0.1667, 0.4572], ["Si", 0.6667, 0.5, 0.4572], ["Si", 0.8333, 0.8333, 0.4572], ["Si", 0.6667, 1.0, 0.4572], ["Si", 0.8333, 0.3333, 0.4572], ["Si", 0.0, 0.6667, 0.4572], ["Si", 0.0, 0.1667, 0.4572], ["C", 0.1667, 0.6667, 0.4444], ["C", 0.3333, 0.0, 0.4444], ["C", 0.1667, 0.1667, 0.4444], ["C", 0.3333, 0.5, 0.4444], ["C", 0.5, 0.8333, 0.4444], ["C", 0.5, 0.3333, 0.4444], ["C", 0.6667, 0.6667, 0.4444], ["C", 0.8333, 0.0, 0.4444], ["C", 0.6667, 0.1667, 0.4444], ["C", 0.8333, 0.5, 0.4444], ["C", 0.0, 0.8333, 0.4444], ["C", 0.0, 0.3333, 0.4444], ["Si", 0.1667, 0.6667, 0.4058], ["Si", 0.3333, 0.0, 0.4058], ["Si", 0.1667, 0.1667, 0.4058], ["Si", 0.3333, 0.5, 0.4058], ["Si", 0.5, 0.8333, 0.4058], ["Si", 0.5, 0.3333, 0.4058], ["Si", 0.6667, 0.6667, 0.4058], ["Si", 0.8333, 0.0, 0.4058], ["Si", 0.6667, 0.1667, 0.4058], ["Si", 0.8333, 0.5, 0.4058], ["Si", 0.0, 0.8333, 0.4058], ["Si", 0.0, 0.3333, 0.4058], ["C", 1.0, 0.5, 0.393], ["C", 0.1667, 0.8333, 0.393], ["C", 0.0, 0.0, 0.393], ["C", 0.1667, 0.3333, 0.393], ["C", 0.3333, 0.6667, 0.393], ["C", 0.3333, 0.1667, 0.393], ["C", 0.5, 0.5, 0.393], ["C", 0.6667, 0.8333, 0.393], ["C", 0.5, 1.0, 0.393], ["C", 0.6667, 0.3333, 0.393], ["C", 0.8333, 0.6667, 0.393], ["C", 0.8333, 0.1667, 0.393], ["Si", 1.0, 0.5, 0.3543], ["Si", 0.1667, 0.8333, 0.3543], ["Si", 0.0, 0.0, 0.3543], ["Si", 0.1667, 0.3333, 0.3543], ["Si", 0.3333, 0.6667, 0.3543], ["Si", 0.3333, 0.1667, 0.3543], ["Si", 0.5, 0.5, 0.3543], ["Si", 0.6667, 0.8333, 0.3543], ["Si", 0.5, 1.0, 0.3543], ["Si", 0.6667, 0.3333, 0.3543], ["Si", 0.8333, 0.6667, 0.3543], ["Si", 0.8333, 0.1667, 0.3543], ["C", 0.1667, 0.6667, 0.3414], ["C", 0.3333, 0.0, 0.3414], ["C", 0.1667, 0.1667, 0.3414], ["C", 0.3333, 0.5, 0.3414], ["C", 0.5, 0.8333, 0.3414], ["C", 0.5, 0.3333, 0.3414], ["C", 0.6667, 0.6667, 0.3414], ["C", 0.8333, 0.0, 0.3414], ["C", 0.6667, 0.1667, 0.3414], ["C", 0.8333, 0.5, 0.3414], ["C", 0.0, 0.8333, 0.3414], ["C", 0.0, 0.3333, 0.3414], ["H", 0.1667, 0.6667, 0.3195], ["H", 0.3333, 0.0, 0.3195], ["H", 0.1667, 0.1667, 0.3195], ["H", 0.3333, 0.5, 0.3195], ["H", 0.5, 0.8333, 0.3195], ["H", 0.5, 0.3333, 0.3195], ["H", 0.6667, 0.6667, 0.3195], ["H", 0.8333, 0.0, 0.3195], ["H", 0.6667, 0.1667, 0.3195], ["H", 0.8333, 0.5, 0.3195], ["H", 0.0, 0.8333, 0.3195], ["H", 0.0, 0.3333, 0.3195], ["Si", 0.004, 0.5076, 0.9975], ["Si", 0.1723, 0.838, 0.9988], ["Si", 0.9991, 0.001, 0.0006], ["Si", 0.1645, 0.3348, 0.0026], ["Si", 0.3346, 0.6732, 0.9997], ["Si", 0.3326, 0.1722, 0.0015], ["Si", 0.4947, 0.4997, 0.9976], ["Si", 0.6693, 0.8413, 0.9986], ["Si", 0.5038, 0.0055, 0.0093], ["Si", 0.6629, 0.3363, 0.9988], ["Si", 0.8314, 0.6678, 0.9977], ["Si", 0.8362, 0.1737, 0.9987], ["C", 0.1682, 0.6717, 0.0127], ["C", 0.3354, 0.0061, 0.0132], ["C", 0.1653, 0.1669, 0.0142], ["C", 0.3324, 0.5036, 0.0126], ["C", 0.5022, 0.8371, 0.0137], ["C", 0.4982, 0.3367, 0.0128], ["C", 0.664, 0.6691, 0.0111], ["C", 0.8355, 0.0053, 0.0124], ["C", 0.67, 0.1728, 0.0133], ["C", 0.8332, 0.5018, 0.0114], ["C", 0.0016, 0.8351, 0.0117], ["C", 0.0001, 0.3391, 0.0127], ["Si", 0.1659, 0.6667, 0.051], ["Si", 0.3326, 0.0008, 0.0525], ["Si", 0.1662, 0.1666, 0.0523], ["Si", 0.3334, 0.5008, 0.0512], ["Si", 0.5004, 0.8327, 0.0524], ["Si", 0.5001, 0.335, 0.0513], ["Si", 0.6663, 0.6668, 0.0503], ["Si", 0.8341, 0.0007, 0.0511], ["Si", 0.6685, 0.1689, 0.0523], ["Si", 0.8336, 0.5008, 0.0504], ["Si", 0.9995, 0.8326, 0.0508], ["Si", 0.9999, 0.3348, 0.0513], ["C", 0.1667, 0.5, 0.0642], ["C", 0.3333, 0.8333, 0.0642], ["C", 0.1667, 1.0, 0.0642], ["C", 0.3333, 0.3333, 0.0642], ["C", 0.5, 0.6667, 0.0642], ["C", 0.5, 0.1667, 0.0642], ["C", 0.6667, 0.5, 0.0642], ["C", 0.8333, 0.8333, 0.0642], ["C", 0.6667, 1.0, 0.0642], ["C", 0.8333, 0.3333, 0.0642], ["C", 0.0, 0.6667, 0.0642], ["C", 0.0, 0.1667, 0.0642], ["Si", 0.1667, 0.5, 0.1029], ["Si", 0.3333, 0.8333, 0.1029], ["Si", 0.1667, 1.0, 0.1029], ["Si", 0.3333, 0.3333, 0.1029], ["Si", 0.5, 0.6667, 0.1029], ["Si", 0.5, 0.1667, 0.1029], ["Si", 0.6667, 0.5, 0.1029], ["Si", 0.8333, 0.8333, 0.1029], ["Si", 0.6667, 1.0, 0.1029], ["Si", 0.8333, 0.3333, 0.1029], ["Si", 0.0, 0.6667, 0.1029], ["Si", 0.0, 0.1667, 0.1029], ["C", 0.1667, 0.6667, 0.1158], ["C", 0.3333, 0.0, 0.1158], ["C", 0.1667, 0.1667, 0.1158], ["C", 0.3333, 0.5, 0.1158], ["C", 0.5, 0.8333, 0.1158], ["C", 0.5, 0.3333, 0.1158], ["C", 0.6667, 0.6667, 0.1158], ["C", 0.8333, 0.0, 0.1158], ["C", 0.6667, 0.1667, 0.1158], ["C", 0.8333, 0.5, 0.1158], ["C", 0.0, 0.8333, 0.1158], ["C", 0.0, 0.3333, 0.1158], ["Si", 0.1667, 0.6667, 0.1544], ["Si", 0.3333, 0.0, 0.1544], ["Si", 0.1667, 0.1667, 0.1544], ["Si", 0.3333, 0.5, 0.1544], ["Si", 0.5, 0.8333, 0.1544], ["Si", 0.5, 0.3333, 0.1544], ["Si", 0.6667, 0.6667, 0.1544], ["Si", 0.8333, 0.0, 0.1544], ["Si", 0.6667, 0.1667, 0.1544], ["Si", 0.8333, 0.5, 0.1544], ["Si", 0.0, 0.8333, 0.1544], ["Si", 0.0, 0.3333, 0.1544], ["C", 1.0, 0.5, 0.1672], ["C", 0.1667, 0.8333, 0.1672], ["C", 0.0, 0.0, 0.1672], ["C", 0.1667, 0.3333, 0.1672], ["C", 0.3333, 0.6667, 0.1672], ["C", 0.3333, 0.1667, 0.1672], ["C", 0.5, 0.5, 0.1672], ["C", 0.6667, 0.8333, 0.1672], ["C", 0.5, 1.0, 0.1672], ["C", 0.6667, 0.3333, 0.1672], ["C", 0.8333, 0.6667, 0.1672], ["C", 0.8333, 0.1667, 0.1672], ["Si", 1.0, 0.5, 0.2059], ["Si", 0.1667, 0.8333, 0.2059], ["Si", 0.0, 0.0, 0.2059], ["Si", 0.1667, 0.3333, 0.2059], ["Si", 0.3333, 0.6667, 0.2059], ["Si", 0.3333, 0.1667, 0.2059], ["Si", 0.5, 0.5, 0.2059], ["Si", 0.6667, 0.8333, 0.2059], ["Si", 0.5, 1.0, 0.2059], ["Si", 0.6667, 0.3333, 0.2059], ["Si", 0.8333, 0.6667, 0.2059], ["Si", 0.8333, 0.1667, 0.2059], ["C", 0.1667, 0.6667, 0.2188], ["C", 0.3333, 0.0, 0.2188], ["C", 0.1667, 0.1667, 0.2188], ["C", 0.3333, 0.5, 0.2188], ["C", 0.5, 0.8333, 0.2188], ["C", 0.5, 0.3333, 0.2188], ["C", 0.6667, 0.6667, 0.2188], ["C", 0.8333, 0.0, 0.2188], ["C", 0.6667, 0.1667, 0.2188], ["C", 0.8333, 0.5, 0.2188], ["C", 0.0, 0.8333, 0.2188], ["C", 0.0, 0.3333, 0.2188], ["H", 0.1667, 0.6667, 0.2406], ["H", 0.3333, 0.0, 0.2406], ["H", 0.1667, 0.1667, 0.2406], ["H", 0.3333, 0.5, 0.2406], ["H", 0.5, 0.8333, 0.2406], ["H", 0.5, 0.3333, 0.2406], ["H", 0.6667, 0.6667, 0.2406], ["H", 0.8333, 0.0, 0.2406], ["H", 0.6667, 0.1667, 0.2406], ["H", 0.8333, 0.5, 0.2406], ["H", 0.0, 0.8333, 0.2406], ["H", 0.0, 0.3333, 0.2406], ["Sr", 0.4861, 0.2874, 0.9291], ["Sr", 0.3914, 0.8131, 0.8142], ["O", 0.8906, 0.1547, 0.6418], ["O", 0.2998, 0.6069, 0.8918], ["O", 0.668, 0.8624, 0.9662], ["O", 0.0703, 0.0464, 0.6874], ["O", 0.7788, 0.6468, 0.8556], ["O", 0.3577, 0.7055, 0.5951], ["Sr", 0.4257, 0.9972, 0.6079], ["Sr", 0.8027, 0.8608, 0.6834], ["O", 0.4982, 0.8339, 0.8594], ["Sr", 0.5788, 0.4916, 0.826], ["O", 0.0766, 0.5236, 0.7738], ["Sr", 0.3286, 0.1553, 0.6876], ["O", 0.9972, 0.981, 0.8265], ["O", 0.6539, 0.4816, 0.902], ["Sr", 0.1409, 0.258, 0.8248], ["O", 0.4148, 0.9818, 0.7677], ["O", 0.9365, 0.5821, 0.8918], ["Sr", 0.0237, 0.034, 0.7361], ["O", 0.4753, 0.481, 0.9647], ["Sr", 0.7762, 0.036, 0.9281], ["Sr", 0.7729, 0.8851, 0.8609], ["Sr", 0.5655, 0.8896, 0.7345], ["O", 0.0177, 0.0216, 0.9658], ["O", 0.6579, 0.3067, 0.8255], ["O", 0.6057, 0.1488, 0.9149], ["Si", 0.0809, 0.5311, 0.8065], ["O", 0.8005, 0.6336, 0.5939], ["O", 0.5374, 0.7929, 0.689], ["Si", 0.0734, 0.2129, 0.8975], ["O", 0.8327, 0.6727, 0.9648], ["O", 0.8065, 0.0886, 0.7144], ["O", 0.2041, 0.863, 0.9666], ["O", 0.6055, 0.749, 0.7981], ["O", 0.6734, 0.6018, 0.6676], ["O", 0.5725, 0.2377, 0.6639], ["O", 0.1589, 0.3085, 0.9688], ["Sr", 0.6386, 0.6721, 0.9356], ["Sr", 0.1788, 0.5293, 0.6239], ["Si", 0.315, 0.983, 0.7421], ["O", 0.6386, 0.2934, 0.5943], ["O", 0.9427, 0.0531, 0.8927], ["Sr", 0.6233, 0.0478, 0.6767], ["O", 0.8435, 0.7631, 0.9031], ["Si", 0.6448, 0.6869, 0.7703], ["O", 0.751, 0.2167, 0.7837], ["O", 0.3525, 0.694, 0.9674], ["O", 0.3478, 0.152, 0.7383], ["O", 0.0787, 0.6735, 0.8172], ["Sr", 0.5495, 0.2752, 0.7743], ["Sr", 0.0779, 0.48, 0.8692], ["O", 0.8249, 0.1452, 0.5934], ["Sr", 0.1317, 0.1673, 0.6254], ["Sr", 0.8232, 0.3651, 0.9323], ["O", 0.3642, 0.3042, 0.8014], ["Sr", 0.922, 0.3097, 0.7455], ["O", 0.3042, 0.3529, 0.6603], ["Sr", 0.9598, 0.7914, 0.6225], ["O", 0.1633, 0.3447, 0.5946], ["O", 0.5488, 0.8203, 0.9112], ["Sr", 0.0796, 0.8344, 0.8529], ["O", 0.0493, 0.1939, 0.7733], ["O", 0.3334, 0.1674, 0.5968], ["Si", 0.7782, 0.015, 0.6192], ["O", 0.2233, 0.5297, 0.8182], ["Sr", 0.1421, 0.6322, 0.7061], ["O", 0.6864, 0.8721, 0.5924], ["Sr", 0.0469, 0.2702, 0.6821], ["O", 0.8082, 0.8946, 0.6361], ["O", 0.3193, 0.9749, 0.8344], ["O", 0.3047, 0.1654, 0.9673], ["Sr", 0.5587, 0.7087, 0.6279], ["O", 0.995, 0.4977, 0.5945], ["Si", 0.1612, 0.1693, 0.9556], ["O", 0.8309, 0.1861, 0.9664], ["O", 0.3293, 0.8649, 0.8977], ["O", 0.9448, 0.3836, 0.8219], ["O", 0.1884, 0.4422, 0.719], ["O", 0.0075, 0.4944, 0.6641], ["Sr", 0.4409, 0.929, 0.9429], ["O", 0.6417, 0.3179, 0.9666], ["Sr", 0.2712, 0.4347, 0.7662], ["Sr", 0.4478, 0.5456, 0.6966], ["O", 0.1724, 0.8383, 0.5957], ["O", 0.6171, 0.9856, 0.6303], ["O", 0.1831, 0.1994, 0.923], ["Sr", 0.2203, 0.0379, 0.7978], ["O", 0.6736, 0.5536, 0.7785], ["Sr", 0.776, 0.4636, 0.6846], ["O", 0.4932, 0.5181, 0.5947], ["O", 0.3544, 0.9268, 0.7141], ["O", 0.9014, 0.5196, 0.7264], ["O", 0.1735, 0.2984, 0.8723], ["O", 0.0088, 0.3105, 0.9111], ["Sr", 0.9372, 0.6601, 0.7658], ["O", 0.9944, 0.9902, 0.5934], ["O", 0.7492, 0.1137, 0.8338], ["O", 0.0195, 0.5187, 0.9644], ["O", 0.1429, 0.8892, 0.7511], ["Si", 0.7699, 0.2534, 0.8163], ["Sr", 0.5289, 0.0876, 0.8646], ["Sr", 0.5202, 0.3788, 0.6286], ["O", 0.7947, 0.8232, 0.757], ["Sr", 0.0269, 0.758, 0.9331], ["O", 0.5121, 0.636, 0.7482], ["Sr", 0.8217, 0.3252, 0.6252], ["Si", 0.4162, 0.7777, 0.889], ["Sr", 0.2236, 0.5071, 0.9372], ["Sr", 0.831, 0.0057, 0.7952], ["Si", 0.7975, 0.6101, 0.8871]]}, "structure_after_r2scan": {"lattice_angstrom": [[9.228, 5.328, 0.0], [-9.228, 5.328, 0.0], [0.0, 0.0, 48.92]], "sites_fractional": [["Si", 0.9924, 0.4959, 0.5607], ["Si", 0.1626, 0.826, 0.5627], ["Si", 0.9985, 0.9957, 0.5609], ["Si", 0.1664, 0.3427, 0.5613], ["Si", 0.3374, 0.6711, 0.5614], ["Si", 0.3338, 0.1705, 0.5621], ["Si", 0.4973, 0.5007, 0.5617], ["Si", 0.6755, 0.8381, 0.5594], ["Si", 0.5026, 0.9994, 0.5496], ["Si", 0.6615, 0.3278, 0.5613], ["Si", 0.8244, 0.6578, 0.5615], ["Si", 0.8356, 0.1595, 0.5595], ["C", 0.1659, 0.6642, 0.5485], ["C", 0.3322, 0.9987, 0.5488], ["C", 0.1665, 0.1691, 0.5492], ["C", 0.3343, 0.5039, 0.5476], ["C", 0.5038, 0.8332, 0.5465], ["C", 0.4987, 0.3331, 0.5481], ["C", 0.6639, 0.6662, 0.5476], ["C", 0.8376, 0.9993, 0.5457], ["C", 0.67, 0.1663, 0.5467], ["C", 0.8272, 0.4946, 0.5474], ["C", 0.9986, 0.8284, 0.5486], ["C", 0.9965, 0.3315, 0.5474], ["Si", 0.1656, 0.6653, 0.5096], ["Si", 0.3316, 0.9997, 0.5083], ["Si", 0.1668, 0.168, 0.5098], ["Si", 0.3331, 0.5005, 0.5093], ["Si", 0.5005, 0.8316, 0.5076], ["Si", 0.4997, 0.3344, 0.5095], ["Si", 0.6664, 0.6664, 0.5093], ["Si", 0.8351, 0.9998, 0.5083], ["Si", 0.6689, 0.1682, 0.5077], ["Si", 0.8317, 0.4992, 0.5092], ["Si", 0.9992, 0.8314, 0.5097], ["Si", 0.9997, 0.3329, 0.5091], ["C", 0.1667, 0.5, 0.496], ["C", 0.3333, 0.8333, 0.496], ["C", 0.1667, 1.0, 0.496], ["C", 0.3333, 0.3333, 0.496], ["C", 0.5, 0.6667, 0.496], ["C", 0.5, 0.1667, 0.496], ["C", 0.6667, 0.5, 0.496], ["C", 0.8333, 0.8333, 0.496], ["C", 0.6667, 1.0, 0.496], ["C", 0.8333, 0.3333, 0.496], ["C", 0.0, 0.6667, 0.496], ["C", 0.0, 0.1667, 0.496], ["Si", 0.1667, 0.5, 0.4572], ["Si", 0.3333, 0.8333, 0.4572], ["Si", 0.1667, 1.0, 0.4572], ["Si", 0.3333, 0.3333, 0.4572], ["Si", 0.5, 0.6667, 0.4572], ["Si", 0.5, 0.1667, 0.4572], ["Si", 0.6667, 0.5, 0.4572], ["Si", 0.8333, 0.8333, 0.4572], ["Si", 0.6667, 1.0, 0.4572], ["Si", 0.8333, 0.3333, 0.4572], ["Si", 0.0, 0.6667, 0.4572], ["Si", 0.0, 0.1667, 0.4572], ["C", 0.1667, 0.6667, 0.4444], ["C", 0.3333, 0.0, 0.4444], ["C", 0.1667, 0.1667, 0.4444], ["C", 0.3333, 0.5, 0.4444], ["C", 0.5, 0.8333, 0.4444], ["C", 0.5, 0.3333, 0.4444], ["C", 0.6667, 0.6667, 0.4444], ["C", 0.8333, 0.0, 0.4444], ["C", 0.6667, 0.1667, 0.4444], ["C", 0.8333, 0.5, 0.4444], ["C", 0.0, 0.8333, 0.4444], ["C", 0.0, 0.3333, 0.4444], ["Si", 0.1667, 0.6667, 0.4058], ["Si", 0.3333, 0.0, 0.4058], ["Si", 0.1667, 0.1667, 0.4058], ["Si", 0.3333, 0.5, 0.4058], ["Si", 0.5, 0.8333, 0.4058], ["Si", 0.5, 0.3333, 0.4058], ["Si", 0.6667, 0.6667, 0.4058], ["Si", 0.8333, 0.0, 0.4058], ["Si", 0.6667, 0.1667, 0.4058], ["Si", 0.8333, 0.5, 0.4058], ["Si", 0.0, 0.8333, 0.4058], ["Si", 0.0, 0.3333, 0.4058], ["C", 1.0, 0.5, 0.393], ["C", 0.1667, 0.8333, 0.393], ["C", 0.0, 0.0, 0.393], ["C", 0.1667, 0.3333, 0.393], ["C", 0.3333, 0.6667, 0.393], ["C", 0.3333, 0.1667, 0.393], ["C", 0.5, 0.5, 0.393], ["C", 0.6667, 0.8333, 0.393], ["C", 0.5, 1.0, 0.393], ["C", 0.6667, 0.3333, 0.393], ["C", 0.8333, 0.6667, 0.393], ["C", 0.8333, 0.1667, 0.393], ["Si", 1.0, 0.5, 0.3543], ["Si", 0.1667, 0.8333, 0.3543], ["Si", 0.0, 0.0, 0.3543], ["Si", 0.1667, 0.3333, 0.3543], ["Si", 0.3333, 0.6667, 0.3543], ["Si", 0.3333, 0.1667, 0.3543], ["Si", 0.5, 0.5, 0.3543], ["Si", 0.6667, 0.8333, 0.3543], ["Si", 0.5, 1.0, 0.3543], ["Si", 0.6667, 0.3333, 0.3543], ["Si", 0.8333, 0.6667, 0.3543], ["Si", 0.8333, 0.1667, 0.3543], ["C", 0.1667, 0.6667, 0.3414], ["C", 0.3333, 0.0, 0.3414], ["C", 0.1667, 0.1667, 0.3414], ["C", 0.3333, 0.5, 0.3414], ["C", 0.5, 0.8333, 0.3414], ["C", 0.5, 0.3333, 0.3414], ["C", 0.6667, 0.6667, 0.3414], ["C", 0.8333, 0.0, 0.3414], ["C", 0.6667, 0.1667, 0.3414], ["C", 0.8333, 0.5, 0.3414], ["C", 0.0, 0.8333, 0.3414], ["C", 0.0, 0.3333, 0.3414], ["H", 0.1667, 0.6667, 0.3195], ["H", 0.3333, 0.0, 0.3195], ["H", 0.1667, 0.1667, 0.3195], ["H", 0.3333, 0.5, 0.3195], ["H", 0.5, 0.8333, 0.3195], ["H", 0.5, 0.3333, 0.3195], ["H", 0.6667, 0.6667, 0.3195], ["H", 0.8333, 0.0, 0.3195], ["H", 0.6667, 0.1667, 0.3195], ["H", 0.8333, 0.5, 0.3195], ["H", 0.0, 0.8333, 0.3195], ["H", 0.0, 0.3333, 0.3195], ["Si", 0.9999, 0.5026, 0.997], ["Si", 0.1722, 0.8354, 0.9984], ["Si", 0.9985, 0.9976, 0.0012], ["Si", 0.163, 0.331, 0.0025], ["Si", 0.3323, 0.6695, 0.9997], ["Si", 0.3329, 0.1692, 0.0019], ["Si", 0.493, 0.496, 0.9978], ["Si", 0.6658, 0.8338, 0.9988], ["Si", 0.502, 0.0026, 0.0089], ["Si", 0.6621, 0.3331, 0.9979], ["Si", 0.8304, 0.6664, 0.9979], ["Si", 0.8324, 0.167, 0.998], ["C", 0.1653, 0.6674, 0.0123], ["C", 0.334, 0.0028, 0.0134], ["C", 0.1648, 0.1645, 0.0143], ["C", 0.3305, 0.5003, 0.0125], ["C", 0.5005, 0.8343, 0.0135], ["C", 0.4985, 0.334, 0.0127], ["C", 0.6625, 0.665, 0.0115], ["C", 0.833, 0.0005, 0.0121], ["C", 0.6688, 0.1698, 0.0128], ["C", 0.8316, 0.4994, 0.011], ["C", 0.0014, 0.8327, 0.0117], ["C", 0.9973, 0.3342, 0.012], ["Si", 0.1651, 0.6658, 0.0507], ["Si", 0.3326, 0.0002, 0.0526], ["Si", 0.1663, 0.1664, 0.0523], ["Si", 0.3328, 0.5002, 0.0512], ["Si", 0.5001, 0.8326, 0.0524], ["Si", 0.5004, 0.3345, 0.0512], ["Si", 0.666, 0.6659, 0.0504], ["Si", 0.8336, 0.9999, 0.051], ["Si", 0.6682, 0.1683, 0.052], ["Si", 0.833, 0.5002, 0.0502], ["Si", 0.9997, 0.8321, 0.0508], ["Si", 0.9993, 0.3339, 0.0509], ["C", 0.1667, 0.5, 0.0642], ["C", 0.3333, 0.8333, 0.0642], ["C", 0.1667, 1.0, 0.0642], ["C", 0.3333, 0.3333, 0.0642], ["C", 0.5, 0.6667, 0.0642], ["C", 0.5, 0.1667, 0.0642], ["C", 0.6667, 0.5, 0.0642], ["C", 0.8333, 0.8333, 0.0642], ["C", 0.6667, 1.0, 0.0642], ["C", 0.8333, 0.3333, 0.0642], ["C", 0.0, 0.6667, 0.0642], ["C", 0.0, 0.1667, 0.0642], ["Si", 0.1667, 0.5, 0.1029], ["Si", 0.3333, 0.8333, 0.1029], ["Si", 0.1667, 1.0, 0.1029], ["Si", 0.3333, 0.3333, 0.1029], ["Si", 0.5, 0.6667, 0.1029], ["Si", 0.5, 0.1667, 0.1029], ["Si", 0.6667, 0.5, 0.1029], ["Si", 0.8333, 0.8333, 0.1029], ["Si", 0.6667, 1.0, 0.1029], ["Si", 0.8333, 0.3333, 0.1029], ["Si", 0.0, 0.6667, 0.1029], ["Si", 0.0, 0.1667, 0.1029], ["C", 0.1667, 0.6667, 0.1158], ["C", 0.3333, 0.0, 0.1158], ["C", 0.1667, 0.1667, 0.1158], ["C", 0.3333, 0.5, 0.1158], ["C", 0.5, 0.8333, 0.1158], ["C", 0.5, 0.3333, 0.1158], ["C", 0.6667, 0.6667, 0.1158], ["C", 0.8333, 0.0, 0.1158], ["C", 0.6667, 0.1667, 0.1158], ["C", 0.8333, 0.5, 0.1158], ["C", 0.0, 0.8333, 0.1158], ["C", 0.0, 0.3333, 0.1158], ["Si", 0.1667, 0.6667, 0.1544], ["Si", 0.3333, 0.0, 0.1544], ["Si", 0.1667, 0.1667, 0.1544], ["Si", 0.3333, 0.5, 0.1544], ["Si", 0.5, 0.8333, 0.1544], ["Si", 0.5, 0.3333, 0.1544], ["Si", 0.6667, 0.6667, 0.1544], ["Si", 0.8333, 0.0, 0.1544], ["Si", 0.6667, 0.1667, 0.1544], ["Si", 0.8333, 0.5, 0.1544], ["Si", 0.0, 0.8333, 0.1544], ["Si", 0.0, 0.3333, 0.1544], ["C", 1.0, 0.5, 0.1672], ["C", 0.1667, 0.8333, 0.1672], ["C", 0.0, 0.0, 0.1672], ["C", 0.1667, 0.3333, 0.1672], ["C", 0.3333, 0.6667, 0.1672], ["C", 0.3333, 0.1667, 0.1672], ["C", 0.5, 0.5, 0.1672], ["C", 0.6667, 0.8333, 0.1672], ["C", 0.5, 1.0, 0.1672], ["C", 0.6667, 0.3333, 0.1672], ["C", 0.8333, 0.6667, 0.1672], ["C", 0.8333, 0.1667, 0.1672], ["Si", 1.0, 0.5, 0.2059], ["Si", 0.1667, 0.8333, 0.2059], ["Si", 0.0, 0.0, 0.2059], ["Si", 0.1667, 0.3333, 0.2059], ["Si", 0.3333, 0.6667, 0.2059], ["Si", 0.3333, 0.1667, 0.2059], ["Si", 0.5, 0.5, 0.2059], ["Si", 0.6667, 0.8333, 0.2059], ["Si", 0.5, 1.0, 0.2059], ["Si", 0.6667, 0.3333, 0.2059], ["Si", 0.8333, 0.6667, 0.2059], ["Si", 0.8333, 0.1667, 0.2059], ["C", 0.1667, 0.6667, 0.2188], ["C", 0.3333, 0.0, 0.2188], ["C", 0.1667, 0.1667, 0.2188], ["C", 0.3333, 0.5, 0.2188], ["C", 0.5, 0.8333, 0.2188], ["C", 0.5, 0.3333, 0.2188], ["C", 0.6667, 0.6667, 0.2188], ["C", 0.8333, 0.0, 0.2188], ["C", 0.6667, 0.1667, 0.2188], ["C", 0.8333, 0.5, 0.2188], ["C", 0.0, 0.8333, 0.2188], ["C", 0.0, 0.3333, 0.2188], ["H", 0.1667, 0.6667, 0.2406], ["H", 0.3333, 0.0, 0.2406], ["H", 0.1667, 0.1667, 0.2406], ["H", 0.3333, 0.5, 0.2406], ["H", 0.5, 0.8333, 0.2406], ["H", 0.5, 0.3333, 0.2406], ["H", 0.6667, 0.6667, 0.2406], ["H", 0.8333, 0.0, 0.2406], ["H", 0.6667, 0.1667, 0.2406], ["H", 0.8333, 0.5, 0.2406], ["H", 0.0, 0.8333, 0.2406], ["H", 0.0, 0.3333, 0.2406], ["Sr", 0.4769, 0.279, 0.9285], ["Sr", 0.3919, 0.7646, 0.8111], ["O", 0.9025, 0.1398, 0.6401], ["O", 0.3735, 0.5657, 0.8979], ["O", 0.6586, 0.8417, 0.966], ["O", 0.0557, 0.9605, 0.6869], ["O", 0.7652, 0.6102, 0.8565], ["O", 0.3654, 0.7062, 0.5941], ["Sr", 0.432, 0.003, 0.6086], ["Sr", 0.7792, 0.7931, 0.6837], ["O", 0.4863, 0.7708, 0.8575], ["Sr", 0.5728, 0.426, 0.8279], ["O", 0.0737, 0.4556, 0.7739], ["Sr", 0.32, 0.0861, 0.6858], ["O", 0.9875, 0.9318, 0.8248], ["O", 0.6792, 0.4665, 0.906], ["Sr", 0.1257, 0.2049, 0.8254], ["O", 0.4131, 0.9245, 0.7667], ["O", 0.9531, 0.5718, 0.8888], ["Sr", 0.02, 0.9595, 0.7352], ["O", 0.4704, 0.4752, 0.965], ["Sr", 0.8228, 0.0007, 0.9329], ["Sr", 0.7724, 0.8606, 0.8626], ["Sr", 0.5473, 0.8217, 0.7333], ["O", 0.0188, 0.0181, 0.9661], ["O", 0.6525, 0.2452, 0.8249], ["O", 0.564, 0.1282, 0.9112], ["Si", 0.0703, 0.468, 0.8066], ["O", 0.803, 0.6376, 0.5939], ["O", 0.5206, 0.7416, 0.6852], ["Si", 0.0851, 0.2068, 0.8961], ["O", 0.8323, 0.6763, 0.965], ["O", 0.7982, 0.0185, 0.7136], ["O", 0.2054, 0.86, 0.9661], ["O", 0.5793, 0.711, 0.7855], ["O", 0.6498, 0.5466, 0.6661], ["O", 0.564, 0.1897, 0.6626], ["O", 0.1569, 0.3015, 0.9686], ["Sr", 0.6346, 0.6488, 0.9345], ["Sr", 0.165, 0.5601, 0.6218], ["Si", 0.3058, 0.9184, 0.7421], ["O", 0.6418, 0.2881, 0.5938], ["O", 0.9528, 0.0497, 0.8899], ["Sr", 0.6292, 0.0041, 0.6753], ["O", 0.8555, 0.7484, 0.9026], ["Si", 0.6354, 0.6233, 0.7654], ["O", 0.7468, 0.1603, 0.7828], ["O", 0.3498, 0.6889, 0.9673], ["O", 0.3313, 0.0846, 0.7383], ["O", 0.0487, 0.6021, 0.8154], ["Sr", 0.5445, 0.2171, 0.7737], ["Sr", 0.1447, 0.4975, 0.8698], ["O", 0.8272, 0.1366, 0.5926], ["Sr", 0.1486, 0.1846, 0.6199], ["Sr", 0.8074, 0.3277, 0.9293], ["O", 0.3572, 0.2492, 0.8013], ["Sr", 0.9164, 0.246, 0.7442], ["O", 0.2937, 0.2754, 0.6622], ["Sr", 0.9625, 0.7923, 0.6232], ["O", 0.1658, 0.3684, 0.594], ["O", 0.6005, 0.8351, 0.9064], ["Sr", 0.0542, 0.773, 0.8488], ["O", 0.0468, 0.1278, 0.7716], ["O", 0.3357, 0.1623, 0.5955], ["Si", 0.7829, 0.0008, 0.6182], ["O", 0.2186, 0.4851, 0.8198], ["Sr", 0.1217, 0.5759, 0.7059], ["O", 0.693, 0.8629, 0.5921], ["Sr", 0.0392, 0.1832, 0.682], ["O", 0.7932, 0.8749, 0.6384], ["O", 0.3033, 0.9132, 0.8328], ["O", 0.3068, 0.1614, 0.9676], ["Sr", 0.5506, 0.6935, 0.6257], ["O", 0.9779, 0.4898, 0.5935], ["Si", 0.1649, 0.1643, 0.9561], ["O", 0.8222, 0.1664, 0.9652], ["O", 0.3261, 0.7814, 0.8993], ["O", 0.9404, 0.315, 0.8216], ["O", 0.1675, 0.3774, 0.7169], ["O", 0.9938, 0.4959, 0.6624], ["Sr", 0.4547, 0.9159, 0.9409], ["O", 0.6435, 0.3126, 0.9655], ["Sr", 0.2654, 0.3696, 0.7638], ["Sr", 0.4245, 0.4864, 0.693], ["O", 0.1751, 0.8312, 0.5962], ["O", 0.6235, 0.9826, 0.6282], ["O", 0.1815, 0.1865, 0.9232], ["Sr", 0.2099, 0.989, 0.7963], ["O", 0.659, 0.4989, 0.7806], ["Sr", 0.7585, 0.418, 0.685], ["O", 0.4888, 0.4991, 0.5946], ["O", 0.3423, 0.8621, 0.7138], ["O", 0.8787, 0.4452, 0.7272], ["O", 0.1919, 0.2852, 0.8711], ["O", 0.0269, 0.3115, 0.9084], ["Sr", 0.9231, 0.5908, 0.7667], ["O", 0.9879, 0.9868, 0.594], ["O", 0.7341, 0.0445, 0.8318], ["O", 0.009, 0.5079, 0.9636], ["O", 0.1358, 0.8176, 0.7518], ["Si", 0.7642, 0.1909, 0.8156], ["Sr", 0.5131, 0.0299, 0.8636], ["Sr", 0.5221, 0.3601, 0.6287], ["O", 0.7955, 0.7496, 0.7538], ["Sr", 0.0236, 0.7201, 0.9351], ["O", 0.5142, 0.5545, 0.7409], ["Sr", 0.8224, 0.3065, 0.625], ["Si", 0.4467, 0.7355, 0.8899], ["Sr", 0.2218, 0.5002, 0.9384], ["Sr", 0.8207, 0.9438, 0.7922], ["Si", 0.8078, 0.5916, 0.8877]]}, "definitions": "The barrier for holes is the channel's valence edge less the insulator's, and that for electrons is the insulator's conduction edge less the channel's. By our own rule, the glass's valence edge passes over one filled level for every 20 anions, which in oxides usually puts it 0.2 to 0.7 eV under the highest, and with nitrogen can put it further. Its conduction edge passes over up to as many empty levels that are spread over fewer than ten atoms.", "run_times": ["r²SCAN and HSE06 on the channel's crystal (8 atoms): 8 s on 16 vCPUs (Intel Xeon).", "melt, quench and vibrations of the glass with PET-MAD, 6 runs (99 atoms): 1,245 to 2,985 s each on 4 vCPUs (AMD EPYC).", "r²SCAN relaxation of the glass in the DFT code, 6 runs (99 atoms): 154 to 745 s each on 16 vCPUs (AMD EPYC, Intel Xeon).", "levels of the glass in the DFT code, once with HSE06 and twice with dielectric-dependent PBE0, 6 runs (99 atoms): 181 to 401 s each on 16 vCPUs (AMD EPYC, Intel Xeon).", "melt and quench of the insulator on the channel with PET-MAD, 10 runs (279 atoms): 828 to 8,291 s each on 16 vCPUs (AMD EPYC, Intel Xeon).", "r²SCAN relaxation of the stack in the DFT code, 10 runs (375 atoms): 219 to 902 s each on 16 vCPUs (AMD EPYC, Intel Xeon)."]}